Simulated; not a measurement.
{"formula": "Sr4MgIn", "space_group": "P4/mmm", "property": "electric field gradients and quadrupole couplings", "method": {"name": "r²SCAN", "program": "dft", "known_error": "These runs use the DFT code's usual PAW data, as the ground state did."}, "notes": ["The gradients are for atoms at rest. Vzz is the tensor's principal value of largest size. A coupling is the size of eQVzz/h, for the isotope's tabulated quadrupole moment Q (Stone, IAEA, INDC(NDS)-0833, 2021). A site's number counts its element's sites in the structure's order.", "Spin–orbit coupling is left out, which can move the gradients at and beside In. In our tests it moved some heavy elements' by next to nothing, and Bi's in Bi₂Se₃ by over half.", "The gradients are those of the magnetic state, whose order, uneven filling of the orbitals or slight distortion can give a site a gradient or an asymmetry that the structure's symmetry forbids. Where it makes a site's atoms differ, the largest is given. An NQR line leaves out the hyperfine field of that order, which would split it."], "caution": "Some of these results are doubtful; see the notes after them.", "values": {"sites": {"Sr1": {"Vzz_1e21_V_per_m2": 0.04, "asymmetry": 0.0, "isotope": "87Sr", "quadrupole_coupling_size_MHz": 0.306, "highest_NQR_line_MHz": 0.051}, "Sr2": {"Vzz_1e21_V_per_m2": 0.14, "asymmetry": 0.0, "isotope": "87Sr", "quadrupole_coupling_size_MHz": 1.03, "highest_NQR_line_MHz": 0.172}, "Mg": {"Vzz_1e21_V_per_m2": 0.1, "asymmetry": 0.0, "isotope": "25Mg", "quadrupole_coupling_size_MHz": 0.46, "highest_NQR_line_MHz": 0.138}, "In": {"Vzz_1e21_V_per_m2": -6.36, "asymmetry": 0.0, "Vzz_axis": "along c", "isotope": "115In", "quadrupole_coupling_size_MHz": 119, "highest_NQR_line_MHz": 19.8}}}, "structure": {"cell": {"a": 4.12, "c": 14.889}, "sites": [["Sr", "2g", 0, 0, 0.3683], ["Sr", "2h", 0.5, 0.5, 0.1431], ["Mg", "1a", 0, 0, 0], ["In", "1d", 0.5, 0.5, 0.5]], "relaxed_in": "r²SCAN", "starting_structure": "a calculated one from the Alexandria database"}, "ground_state": {"method": "r²SCAN", "program": "dft", "energy_above_hull_meV_per_atom": null, "magnetic_order": "ferromagnetic", "kind_of_order_is_decided_in_this_method": false}, "notes_on_the_results": {"notes": ["By Löwdin's projections in the DFT code, In's p orbital along the axis of Vzz holds 0.93 electrons, and the two across it 0.71 each on average. These counts move charge from anions to cations, so they compare only between sites with like neighbours, and to about 0.03 electron. In our tests such counts followed large changes of a gradient, but not always those of about 10%.", "At Sr1, Sr2 and Mg, a coarser mesh of k-points may change the gradient by up to a quarter, or by 0.04 × 10²¹ V/m² where it is small.", "The remaining notes are on the crystal's structure and ground state.", "The magnetic order is undecided, since no order with opposed spins was tried. DFT often gives a metal weak moments that the real one lacks, so this one's may not be real.", "We don't give the energy above the hull, which is in doubt."]}, "run_times": {"this_property": ["r²SCAN single point with electric field gradients (6 atoms, 1,568 k-points, spin-polarised): 88 s on 4 vCPUs (Intel Xeon).", "r²SCAN single point with electric field gradients on a coarser k-mesh as a check (6 atoms, 726 k-points, spin-polarised): 99 s on 4 vCPUs (Intel Xeon).", "r²SCAN single point, 2 runs (6 atoms, 392 k-points, spin-polarised): 72 to 99 s each on 4 vCPUs (AMD EPYC).", "Together these used 24 vCPU-minutes."]}}